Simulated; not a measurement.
{"subject": "4H-SiC with Sb on 2.78% of the C sites (1.3×10²¹ cm⁻³)", "series": ["Dopants on 2.78% of the C sites of 4H-SiC (1.3×10²¹ cm⁻³)", "Sb on C in 4H-SiC"], "host": {"name": "4H-SiC", "space_group": "P6_3mc", "conventional_vectors_ang": {"a": [1.539, -2.665, 0.0], "b": [-3.078, 0.0, 0.0], "c": [0.0, 0.0, -10.077]}, "about": "Its lattice was relaxed beforehand in our DFT code, with r²SCAN.", "conduction_edge_at": "M", "valence_edge_at": "Γ"}, "cell": {"about": "One neutral dopant in a periodic cell with the undoped lattice, so the dopants form an ordered array, all of them substitutional, with no pairs, clusters or compensating defects. It doesn't show whether so much can be dissolved, or how much of it would be active in a real sample. In particular, one neutral dopant can't form a negative DX centre by taking another's electron.", "formula": "Si36C35Sb", "nearest_dopants_apart_ang": 9.2, "vectors_ang": [[9.233, 0.0, 0.0], [-4.617, 7.996, 0.0], [0.0, 0.0, 10.077]]}, "structure": {"method": "r²SCAN in VASP 6.6.1 (our patched build), on a k-mesh of 3×3×3, through Γ, with our own optimiser. PBEsol first relaxed 12 starts with no symmetry in a cell of 72 atoms: the dopant on each of the 2 distinct sites, and on the best one or two, with its neighbours moved out or in, with a bond broken in either of two ways, and shaken. r²SCAN then relaxed the lowest few there, each with the symmetry that it nearly had, and the best once more with no symmetry and a bond stretched. A form with less symmetry is taken only if it's lower by about 0.03 eV. In r²SCAN, a dopant whose valence differs from the replaced atom's began with a moment, and unless one is given lost it, or was lower without it. A hybrid's own relaxation, which wasn't run, might trap a carrier that this leaves free.", "site": "C 2b, beside 4 Si (hexagonal)", "point_group": "3m", "keeps_the_site's_symmetry": true, "dopant's_move_ang": 0.0, "bonds_ang": ["Si 2.296", "Si 2.296", "Si 2.296", "Si 2.315"], "the_replaced_atom's_bonds_ang": ["Si 1.883", "Si 1.883", "Si 1.883", "Si 1.895"], "atoms_near_the_dopant_ang": ["Sb 0.000 0.000 0.000", "Si 1.868 1.079 0.786", "Si -1.868 1.079 0.786", "Si 0.000 -2.157 0.786", "Si 0.000 0.000 -2.315", "C -1.563 2.719 -0.004", "C 1.573 -2.713 -0.004", "C 3.136 -0.005 -0.004", "C 1.563 2.719 -0.004", "C -3.136 -0.005 -0.004", "C -1.573 -2.713 -0.004", "C 1.580 0.913 2.606", "C -1.580 0.912 2.606", "C 0.000 -1.825 2.606", "C 1.585 0.915 -2.614", "C -1.585 0.915 -2.614", "C 0.000 -1.830 -2.614", "Si 0.000 3.561 0.633", "Si 3.084 -1.781 0.633", "Si -3.084 -1.781 0.633", "Si -1.546 2.667 -1.903", "Si 1.537 -2.672 -1.903", "Si 3.083 0.005 -1.903", "Si 1.546 2.667 -1.903", "Si -3.083 0.005 -1.903", "Si -1.537 -2.672 -1.903", "Si 1.552 -0.896 3.154", "Si 0.000 1.792 3.154", "Si -1.552 -0.896 3.154"], "other_forms": [{"energy_over_it_eV": 0.04, "site": "C 2a, beside 4 Si (quasi-cubic)", "point_group": "3m", "keeps_the_site's_symmetry": true, "dopant's_move_ang": 0.06, "bonds_ang": ["Si 2.300", "Si 2.300", "Si 2.300", "Si 2.312"]}], "notes": ["Another site or form lies close, and the other methods might prefer it."]}, "lattice_strain": {"method": "r²SCAN in VASP 6.6.1 (our patched build): the doped cell's stress, less the undoped cell's and corrected for the plane waves' cutoff and the forces left on its atoms, over the host's stiffness. This is the strain that would free the cell, to first order, averaged over the dopant's orientations. It includes the free carriers' own effect. The bands below are at the undoped lattice, and the gap's further change is the undoped host's under this strain, in r²SCAN.", "known_error": "Against measured lattices, for 17 dopants in Si, Ge, diamond, GaAs, GaSb and two oxides, the median error in the strain over the dopants' density was 0.25 Å³, or 9%, with every sign right, which passed our check. In those oxides, Nb's in SrTiO₃ was 1% too large, and Sn's in In₂O₃ 37% too small. It has no layered host.", "mean_linear_strain_percent": 1.049, "by_axis_percent": {"across c": 1.023, "along c": 1.099}, "linear_strain_over_the_dopants'_density_ang3": 7.8, "gap's_further_change_eV": -0.019}, "bands": {"method": "Each method is a self-consistent run in VASP 6.6.1 (our patched build) on the structure above, with a Gaussian smearing of 0.08 eV and no spin–orbit coupling. Our own script unfolds its orbitals by projecting them on the host's Bloch states. A doped cell's band edge is where most of the weight of the host's edge state has gone, so the dopant's own states may lie in the gap beyond it. Where the dopant splits degenerate states, an edge or valley is the mean of those that fold onto one k-point of the cell. Changes are from the same cell with no dopant, and an edge's own shift is against the mean potential at the cores of the host's atoms beyond the dopant's neighbours. A share on an atom is that of the weight within all the atoms' spheres. Carriers count as free where over half of their orbital (or 35%, if that gives a whole number of them) lies on the host's few states nearest the edge, or nearly all on its nearest dozen, and the edge itself holds some. Two filled orbitals that share one such state evenly count as one. The plane waves reach 430 eV, with the PAW files C_GW, Sb_GW and Si_GW. The undoped host's Fermi surface for that many carriers comes from fine k-meshes of its primitive cell, in the same method, at 0 K, and gives the rigid bands' values. The unfolded band's shift and slope at 4 pairs of k-points then give the values with the dopant, and those with the same carriers in a uniform background in its place. Those points lie away from the array's Bragg planes, on HSE06's surface for the nearest of 0.5, 1, 2 or 3 carriers in the cell. An ordered array also slows an orbital just by mixing in the host's states that it folds nearby, as a random alloy wouldn't. So the slope is divided by that which the same mixture of up to 14 of the nearest would have in the rigid bands. The Fermi level and the edges keep the array's repulsion between those states, except among nearly level ones, whose mean is taken. The optical mass is ne²/ε₀ωp², with ωp unscreened, so a measured plasma edge lies lower by about √ε∞. It has no enhancement by phonons. None of these functionals has the carriers' dynamical screening, which narrows a real doped crystal's gap, and only the hybrid has part of their exchange. The array folds host states near the conduction edge onto each other, and the dopant's self-consistent potential mixes them. The scattering potential is the root-mean-square matrix element between those that first become nearly level, about 0.40 eV from the edge and 0.79 Å⁻¹ apart, times the cell's volume. Where a second band is nearly level at the same wavevector, the mean includes the element with it too, which may be zero by symmetry. In the Born approximation the rate of scattering between them goes as its square. It isn't a mobility, and says nothing of scattering between other states. It's left out where the dopant mixes them strongly with further levels. Levels are from the doped cell's valence edge, and their ranges are over the k-points that were run. The dopant's own are the states with over a quarter of their weight on it, within the energies that were looked at. For these levels, an edge that isn't well defined is taken as the undoped cell's, aligned by the potential at the cores, or, in a cell with no free carriers or partly filled band, as its lowest empty level, if that is higher.", "known_error": "The masses missed our check against measured plasma energies: for 10 pairs of host and dopant, HSE06's median error was 32%, and the meta-GGAs' 19 to 34%. In HSE06, Mo in In₂O₃ got no mass, and counts as a miss. P in Ge was within 1%, Sn in In₂O₃ about 10% too light, C in GaAs 45% too heavy, and Nb in SrTiO₃ 65% too light. Two labs' masses for Al in ZnO themselves differ by a factor of 1.8. The rise of the absorption edge, or of the Fermi level over the valence edge, missed our check: for 10 donors in oxides and GaN, HSE06's was always above the measured one, by a median of 0.24 eV, or 82%, and the meta-GGAs' by 0.23 to 0.29 eV. It had the right order in 39 of the 41 pairs of one lab's samples that differ by over 0.05 eV. The gap's narrowing by carriers missed our check: for Si in β-Ga₂O₃ and Zn in GaAs, HSE06 gave only about 12% of that inferred from measurements, and the meta-GGAs about 5%. In our tests on F in ZnO and Al in Si, a cutoff of 620 eV with finer grids moved the meta-GGAs' change of gap, Fermi level and mass by at most 1%. For Al in 54 atoms of Si, a finer k-mesh moved HSE06's by 3%, 1% and under 1%. The array's shape matters. For 147 dopants in two shapes of cell, scaled to one concentration, r²SCAN's change of gap differed by a median of 0.012 eV (28% of it), and for one in ten by over 0.04 eV, or more than its own size. Between two shapes of cell, for 120 donors and acceptors in r²SCAN, the dopant's effect on the Fermi level differed by a median of 0.006 eV (2% of its depth), and for one in ten by over 0.04 eV (9%). Its effect on the mass differed by under 4% of the mass for nine in ten.", "HSE06, a screened hybrid": {"k_mesh": "2×2×2, shifted off Γ", "spin": "It was run without spin.", "outcome": "Each dopant gives 1 free electron to the host's conduction band, or 1.3×10²¹ cm⁻³.", "undoped_gap_eV": 3.137, "conduction_edge": {"shift_eV": -0.216, "weight_kept_percent": 93, "on_the_dopant_percent": 5.5, "split_between": [{"shift_eV": -0.261, "weight_percent": 75}, {"shift_eV": -0.03, "weight_percent": 18}]}, "valence_edge": {"note": "It isn't well defined, since the dopant spreads its weight over levels that lie well apart.", "split_between": [{"shift_eV": -0.27, "weight_percent": 60}, {"shift_eV": 0.687, "weight_percent": 33}]}, "free_electrons": {"with_the_dopant": {"fermi_level_above_the_conduction_edge_eV": 0.307, "optical_mass_in_electron_masses": 0.435, "unscreened_plasma_energy_eV": 2.06}, "undoped_in_a_uniform_background": {"gap_change_eV": -0.046, "fermi_level_above_the_conduction_edge_eV": 0.384, "optical_mass_in_electron_masses": 0.426, "unscreened_plasma_energy_eV": 2.08}, "undoped_with_rigid_bands": {"fermi_level_above_the_conduction_edge_eV": 0.377, "optical_mass_in_electron_masses": 0.432, "optical_mass_by_axis": {"across c": 0.364, "along c": 0.691}, "unscreened_plasma_energy_eV": 2.07, "states_at_the_fermi_level_per_eV_cm3": 7.6e+21}}, "band_at_the_fermi_surface": {"slope_over_the_undoped_band's": 0.99, "at_each_pair_of_k_points": [0.96, 1.01, 0.99, 1.0], "with_only_the_seven_nearest_put_down_to_the_array": 0.98, "with_the_array's_own_slowing": 0.8, "weight_kept_percent": 72, "on_the_dopant_percent": 5.5, "mostly_in_its_shell": "p", "on_the_replaced_atom_when_undoped_percent": 0.7}, "scattering_potential_for_electrons_eV_ang3": 100.0, "impurity_bands_in_the_gap": [{"range_at_its_few_k_points_eV": [-0.11, 0.69], "on_the_dopant_percent": 30, "on_its_neighbours_percent": 12, "can_hold_electrons": 2}, {"range_at_its_few_k_points_eV": [0.13, 0.69], "on_the_dopant_percent": 34, "on_its_neighbours_percent": 13, "can_hold_electrons": 2}], "dopant's_own_levels": [{"shell": "p", "range_at_its_few_k_points_eV": [-0.24, -0.11], "on_the_dopant_percent": 28}, {"shell": "p", "range_at_its_few_k_points_eV": [0.42, 0.67], "on_the_dopant_percent": 34}], "energies_looked_at_eV": [-1.1, 6.3], "notes": ["Its k-mesh is too coarse to give a wide band's mean level or filling, and may part one such band into several entries."]}, "r²SCAN, a meta-GGA": {"k_mesh": "6×6×6, shifted off Γ", "spin": "It was run without spin.", "outcome": "Each dopant gives 1 free electron to the host's conduction band, or 1.3×10²¹ cm⁻³.", "undoped_gap_eV": 2.605, "conduction_edge": {"shift_eV": -0.182, "weight_kept_percent": 92, "on_the_dopant_percent": 5.5, "split_between": [{"shift_eV": -0.225, "weight_percent": 75}, {"shift_eV": 0.009, "weight_percent": 17}]}, "valence_edge": {"note": "It isn't well defined, since the dopant spreads its weight over levels that lie well apart.", "split_between": [{"shift_eV": -0.262, "weight_percent": 60}, {"shift_eV": 0.638, "weight_percent": 34}]}, "free_electrons": {"with_the_dopant": {"fermi_level_above_the_conduction_edge_eV": 0.301, "optical_mass_in_electron_masses": 0.454, "unscreened_plasma_energy_eV": 2.02}, "undoped_in_a_uniform_background": {"gap_change_eV": -0.012, "fermi_level_above_the_conduction_edge_eV": 0.379, "optical_mass_in_electron_masses": 0.442, "unscreened_plasma_energy_eV": 2.05}, "undoped_with_rigid_bands": {"fermi_level_above_the_conduction_edge_eV": 0.378, "optical_mass_in_electron_masses": 0.442, "optical_mass_by_axis": {"across c": 0.375, "along c": 0.691}, "unscreened_plasma_energy_eV": 2.05, "states_at_the_fermi_level_per_eV_cm3": 7.7e+21}, "rigid_bands'_change_with_spin_orbit_coupling": {"fermi_level's_depth_eV": 0.0, "optical_mass_percent": 0}}, "band_at_the_fermi_surface": {"slope_over_the_undoped_band's": 0.97, "at_each_pair_of_k_points": [0.9, 1.0, 0.98, 0.98], "with_only_the_seven_nearest_put_down_to_the_array": 0.96, "with_the_array's_own_slowing": 0.78, "weight_kept_percent": 71, "on_the_dopant_percent": 5.4, "mostly_in_its_shell": "p", "on_the_replaced_atom_when_undoped_percent": 0.7}, "scattering_potential_for_electrons_eV_ang3": 100.0, "impurity_bands_in_the_gap": [{"mean_eV": 0.36, "range_eV": [-0.01, 0.64], "filled_percent": 100, "on_the_dopant_percent": 32, "on_its_neighbours_percent": 13, "can_hold_electrons": 2}], "dopant's_own_levels": [{"shell": "p", "lies": "in the gap", "mean_eV": 0.11, "range_eV": [-0.55, 0.64], "filled_percent": 100, "on_the_dopant_percent": 31}], "energies_looked_at_eV": [-1.0, 5.5]}, "TASK, a meta-GGA made for band gaps": {"k_mesh": "6×6×6, shifted off Γ", "spin": "It was run without spin.", "outcome": "Each dopant gives 1 free electron to the host's conduction band, or 1.3×10²¹ cm⁻³.", "undoped_gap_eV": 2.955, "conduction_edge": {"shift_eV": -0.227, "weight_kept_percent": 91, "on_the_dopant_percent": 5.6, "split_between": [{"shift_eV": -0.282, "weight_percent": 76}, {"shift_eV": 0.041, "weight_percent": 15}]}, "valence_edge": {"note": "It isn't well defined, since the dopant spreads its weight over levels that lie well apart.", "split_between": [{"shift_eV": -0.27, "weight_percent": 60}, {"shift_eV": 0.705, "weight_percent": 34}]}, "free_electrons": {"with_the_dopant": {"fermi_level_above_the_conduction_edge_eV": 0.326, "optical_mass_in_electron_masses": 0.444, "unscreened_plasma_energy_eV": 2.04}, "undoped_in_a_uniform_background": {"gap_change_eV": -0.035, "fermi_level_above_the_conduction_edge_eV": 0.433, "optical_mass_in_electron_masses": 0.426, "unscreened_plasma_energy_eV": 2.09}, "undoped_with_rigid_bands": {"fermi_level_above_the_conduction_edge_eV": 0.431, "optical_mass_in_electron_masses": 0.427, "optical_mass_by_axis": {"across c": 0.368, "along c": 0.628}, "unscreened_plasma_energy_eV": 2.08, "states_at_the_fermi_level_per_eV_cm3": 7.2e+21}}, "band_at_the_fermi_surface": {"slope_over_the_undoped_band's": 0.96, "at_each_pair_of_k_points": [0.83, 1.03, 0.97, 0.97], "with_only_the_seven_nearest_put_down_to_the_array": 0.94, "with_the_array's_own_slowing": 0.72, "weight_kept_percent": 68, "on_the_dopant_percent": 5.4, "mostly_in_its_shell": "p", "on_the_replaced_atom_when_undoped_percent": 0.7}, "impurity_bands_in_the_gap": [{"mean_eV": 0.06, "range_eV": [-0.2, 0.7], "filled_percent": 100, "on_the_dopant_percent": 29, "on_its_neighbours_percent": 11, "can_hold_electrons": 2}, {"mean_eV": 0.42, "range_eV": [0.03, 0.7], "filled_percent": 100, "on_the_dopant_percent": 33, "on_its_neighbours_percent": 12, "can_hold_electrons": 2}], "dopant's_own_levels": [{"shell": "p", "lies": "in the gap", "mean_eV": 0.12, "range_eV": [-0.69, 0.7], "filled_percent": 100, "on_the_dopant_percent": 31}], "energies_looked_at_eV": [-1.1, 6.2], "notes": ["The mass with the dopant is rough, and may change much with the cell, since the band keeps only 68% of its weight at the sampled k-points."]}, "LAK, a meta-GGA made for gaps and bonding": {"k_mesh": "6×6×6, shifted off Γ", "spin": "It was run without spin.", "outcome": "Each dopant gives 1 free electron to the host's conduction band, or 1.3×10²¹ cm⁻³.", "undoped_gap_eV": 3.008, "conduction_edge": {"shift_eV": -0.249, "weight_kept_percent": 90, "on_the_dopant_percent": 5.6, "split_between": [{"shift_eV": -0.318, "weight_percent": 68}, {"shift_eV": -0.041, "weight_percent": 22}]}, "valence_edge": {"note": "It isn't well defined, since the dopant spreads its weight over levels that lie well apart.", "split_between": [{"shift_eV": -0.263, "weight_percent": 61}, {"shift_eV": 0.696, "weight_percent": 33}]}, "free_electrons": {"with_the_dopant": {"fermi_level_above_the_conduction_edge_eV": 0.259, "optical_mass_in_electron_masses": 0.473, "unscreened_plasma_energy_eV": 1.98}, "undoped_in_a_uniform_background": {"gap_change_eV": -0.034, "fermi_level_above_the_conduction_edge_eV": 0.372, "optical_mass_in_electron_masses": 0.453, "unscreened_plasma_energy_eV": 2.02}, "undoped_with_rigid_bands": {"fermi_level_above_the_conduction_edge_eV": 0.37, "optical_mass_in_electron_masses": 0.455, "optical_mass_by_axis": {"across c": 0.386, "along c": 0.704}, "unscreened_plasma_energy_eV": 2.02, "states_at_the_fermi_level_per_eV_cm3": 7.9e+21}}, "band_at_the_fermi_surface": {"slope_over_the_undoped_band's": 0.96, "at_each_pair_of_k_points": [0.9, 0.99, 0.96, 0.97], "with_only_the_seven_nearest_put_down_to_the_array": 0.94, "with_the_array's_own_slowing": 0.7, "weight_kept_percent": 63, "on_the_dopant_percent": 5.7, "mostly_in_its_shell": "p", "on_the_replaced_atom_when_undoped_percent": 0.7}, "impurity_bands_in_the_gap": [{"mean_eV": 0.08, "range_eV": [-0.17, 0.7], "filled_percent": 100, "on_the_dopant_percent": 30, "on_its_neighbours_percent": 12, "can_hold_electrons": 2}, {"mean_eV": 0.42, "range_eV": [0.06, 0.7], "filled_percent": 100, "on_the_dopant_percent": 33, "on_its_neighbours_percent": 13, "can_hold_electrons": 2}], "dopant's_own_levels": [{"shell": "p", "lies": "in the gap", "mean_eV": 0.13, "range_eV": [-0.64, 0.69], "filled_percent": 100, "on_the_dopant_percent": 32}], "energies_looked_at_eV": [-1.0, 5.9], "notes": ["The mass with the dopant is rough, and may change much with the cell, since the band keeps only 63% of its weight at the sampled k-points."]}, "agreement": "The methods agree on the number of free carriers. Against the rigid bands', the optical mass changes by no more than 8% in HSE06, r²SCAN, TASK and LAK."}, "run_times": ["PBEsol relaxation of a doped cell in VASP, 12 runs (72 atoms): 171 to 414 s each on 8 vCPUs (AMD EPYC, Intel Xeon).", "r²SCAN relaxation of a doped cell in VASP, 3 runs (72 atoms): 663 to 2,438 s each on 32 vCPUs (AMD EPYC).", "r²SCAN bands of the doped cell in VASP (72 atoms): 677 s on 32 vCPUs (AMD EPYC).", "r²SCAN stress of the doped cell in VASP (72 atoms): 1,291 s on 32 vCPUs (Intel Xeon).", "r²SCAN stress of the undoped cell in VASP (72 atoms): 927 s on 32 vCPUs (AMD EPYC).", "r²SCAN bands of the undoped cell in VASP (72 atoms): 363 s on 32 vCPUs (AMD EPYC).", "r²SCAN bands of the undoped cell with carriers in a uniform background in VASP (72 atoms): 500 s on 32 vCPUs (AMD EPYC).", "TASK bands of the doped cell in VASP (72 atoms): 728 s on 32 vCPUs (AMD EPYC).", "TASK bands of the undoped cell in VASP (72 atoms): 345 s on 32 vCPUs (Intel Xeon).", "TASK bands of the undoped cell with carriers in a uniform background in VASP (72 atoms): 587 s on 32 vCPUs (AMD EPYC).", "LAK bands of the doped cell in VASP (72 atoms): 842 s on 32 vCPUs (Intel Xeon).", "LAK bands of the undoped cell in VASP (72 atoms): 442 s on 32 vCPUs (AMD EPYC).", "LAK bands of the undoped cell with carriers in a uniform background in VASP (72 atoms): 535 s on 32 vCPUs (AMD EPYC).", "HSE06 bands of the doped cell in VASP (72 atoms): 2,706 s on 32 vCPUs (AMD EPYC).", "HSE06 bands of the undoped cell in VASP (72 atoms): 2,150 s on 32 vCPUs (AMD EPYC).", "HSE06 bands of the undoped cell with carriers in a uniform background in VASP (72 atoms): 3,187 s on 32 vCPUs (Intel Xeon)."]}